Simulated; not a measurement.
{"formula": "C13H15Cl2NO", "space_group": "P2_1", "property": "Bader charges", "method": {"name": "r²SCAN+rVV10, with Bader's analysis of the density", "program": "our DFT code", "known_error": "In our tests on over 100 crystals, our DFT code's and VASP's mean charges of an element differed by 0.01 e in the median, and by about 0.3 e at most, in perchlorates, where our DFT code's match a calculation with all the electrons."}, "notes": ["Sites are numbered by element in the order of the structure's list, and are given only where an element's atoms differ by 0.05 e or more.", "A Bader charge is not an oxidation state: in a salt it's usually smaller, and in an alloy it also counts how the atoms share the space.", "Our own script averages the atoms' charges, and gives any maximum of the density on a bond between two like atoms of a non-metal or metalloid to those atoms.", "The remaining notes are on the crystal's structure and ground state.", "In a crystal of molecules, the gap in r²SCAN+rVV10 was typically 35 to 45% narrower than by G₀W₀ in our tests."], "values": {"mean_charges_e": {"C": 0.14, "H": 0.08, "O": -1.26, "N": -1.3, "Cl": -0.22}, "charges_of_unlike_sites_e": {"C1": 1.57, "C2": -0.05, "C3": -0.04, "C4": 0.01, "C5": 0.0, "C6": -0.03, "C7": -0.05, "C8": -0.05, "C9": 0.39, "C10": 0.2, "C11": -0.05, "C12": -0.04, "C13": -0.02, "H1": 0.49, "H2": 0.06, "H3": 0.05, "H4": 0.05, "H5": 0.03, "H6": 0.1, "H7": 0.04, "H8": 0.03, "H9": 0.05, "H10": 0.04, "H11": 0.09, "H12": 0.01, "H13": 0.05, "H14": 0.06, "H15": 0.03}, "mean_basin_volumes_Å3": {"C": 9.5, "H": 6.2, "O": 17.9, "N": 13.4, "Cl": 28.7}}, "structure": {"cell": {"a": 8.294, "b": 5.119, "c": 14.743, "beta": 100.35}, "sites": [["C", "2a", -0.0004, 0, 0.3309], ["C", "2a", 0.152, 0.7793, 0.9081], ["C", "2a", 0.1491, 0.7428, 1.0013], ["C", "2a", 0.1638, 0.0712, 0.3886], ["C", "2a", 0.182, 0.9763, 0.4869], ["C", "2a", 0.2469, 0.6171, 0.8627], ["C", "2a", 0.2542, 0.3156, 0.3674], ["C", "2a", 0.24, 0.5424, 0.0498], ["C", "2a", 0.2571, 0.6579, 0.7621], ["C", "2a", 0.3081, 0.0545, 0.3398], ["C", "2a", 0.3399, 0.4203, 0.9125], ["C", "2a", 0.336, 0.3816, 1.0053], ["C", "2a", 0.3652, 0.8901, 0.7486], ["H", "2a", 0.0581, 0.8856, 0.6912], ["H", "2a", 0.0737, 0.869, 0.0355], ["H", "2a", 0.0803, 0.9357, 0.8708], ["H", "2a", 0.0951, 0.0753, 0.5228], ["H", "2a", 0.1599, 0.7662, 0.4882], ["H", "2a", 0.1979, 0.4452, 0.3126], ["H", "2a", 0.2345, 0.5093, 0.1217], ["H", "2a", 0.3049, 0.0142, 0.5248], ["H", "2a", 0.3074, 0.4806, 0.737], ["H", "2a", 0.3055, 0.0707, 0.7635], ["H", "2a", 0.332, 0.4113, 0.4246], ["H", "2a", 0.3855, 0.8984, 0.6776], ["H", "2a", 0.4169, 0.2958, 0.8787], ["H", "2a", 0.407, 0.2244, 0.0421], ["H", "2a", 0.4834, 0.8751, 0.7945], ["O", "2a", 0.0404, 0.2678, 0.6788], ["N", "2a", 0.0959, 0.6985, 0.7046], ["Cl", "2a", 0.2737, 0.9728, 0.222], ["Cl", "2a", 0.4947, 0.9219, 0.3985]], "relaxed_in": "r²SCAN+rVV10", "starting_structure": "a measured one from the Crystallography Open Database"}, "ground_state": {"method": "r²SCAN+rVV10", "program": "our DFT code", "energy_above_hull_meV_per_atom": 219, "magnetic_order": "none"}, "notes_on_the_results": {"notes": ["The remaining notes are on the crystal's structure and ground state.", "Its volume ends 8% smaller than in the measured structure from which it began. The calculation leaves out thermal and zero-point expansion."]}, "run_times": {"this_property": ["Our DFT code, r²SCAN+rVV10 single point with Bader charges (64 atoms, 72 k-points): 51 s on 16 vCPUs (AMD EPYC)."]}}